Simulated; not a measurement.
{"formula": "C12H8O4", "space_group": "P-1", "property": "band gap", "method": {"name": "HSE06, without phonons or spin–orbit coupling, but for the values that name the coupling", "program": "dft", "known_error": ""}, "notes": ["HSE06's band edges were sought on its k-mesh, at points where the ground state's bands lie at or near their edges, and where its own levels pointed to a narrower gap. So a place that symmetry doesn't fix is usually taken from those bands, and is only rough.", "Coordinates of k are in the reciprocal axes of the conventional cell."], "structure": {"cell": {"a": 7.053, "b": 8.841, "c": 9.151, "alpha": 112.9, "beta": 106.39, "gamma": 88.09}, "sites": [["C", "2i", 0.0974, 0.1946, 0.185], ["C", "2i", 0.1133, 0.1931, 0.5013], ["C", "2i", 0.1734, 0.345, 0.3408], ["C", "2i", 0.1868, 0.3436, 0.4942], ["C", "2i", 0.2145, 0.4969, 0.1723], ["C", "2i", 0.2286, 0.49, 0.3271], ["C", "2i", 0.2598, 0.4872, 0.6399], ["C", "2i", 0.2665, 0.6411, 0.1647], ["C", "2i", 0.3007, 0.6349, 0.4756], ["C", "2i", 0.3161, 0.6289, 0.6305], ["C", "2i", 0.3347, 0.7847, 0.3109], ["C", "2i", 0.3523, 0.7814, 0.4628], ["H", "2i", 0.0775, 0.0916, 0.6403], ["H", "2i", 0.1665, 0.9869, 0.0504], ["H", "2i", 0.1604, 0.3877, 0.0588], ["H", "2i", 0.2678, 0.4833, 0.7582], ["H", "2i", 0.2523, 0.6464, 0.0459], ["H", "2i", 0.37, 0.7398, 0.742], ["H", "2i", 0.3704, 0.8981, 0.3016], ["H", "2i", 0.4041, 0.891, 0.5761], ["O", "2i", 0.0262, 0.0746, 0.3738], ["O", "2i", 0.0728, 0.8208, 0.9061], ["O", "2i", 0.1439, 0.196, 0.6508], ["O", "2i", 0.2314, 0.0914, 0.1506]], "relaxed_in": "r²SCAN+rVV10", "starting_structure": "a measured one from the Crystallography Open Database"}, "values": {"band_gap_eV": 3.13, "gap_type": "indirect", "valence_top_at": "zone-boundary point k = (0.5, 0.5, −0.5)", "conduction_bottom_at": "zone-boundary point k = (0, 0.5, 0)", "least_direct_gap_eV": 3.19, "least_direct_gap_at": "near k = (0.42, 0.51, −0.35)", "band_gap_with_spin_orbit_eV": 3.13}, "ground_state": {"method": "r²SCAN+rVV10", "program": "dft", "energy_above_hull_meV_per_atom": 192, "band_gap_eV": 2.49, "magnetic_order": "none"}, "notes_on_the_results": {"notes": ["Spin–orbit coupling doesn't change the gap in r²SCAN on this structure, and so is taken not to change HSE06's.", "The remaining notes are on the crystal's structure and ground state.", "Its volume ends 6% smaller than in the measured structure from which it began. The calculation leaves out thermal and zero-point expansion."]}, "run_times": {"this_property": ["HSE06 single point with band energies (48 atoms, 24 k-points, bands at 6 k-points): 31 s on 32 vCPUs (Intel Xeon).", "r²SCAN single point, 2 runs (48 atoms): 12 s (24 k-points) and 16 s (80 k-points) on 16 vCPUs (Intel Xeon).", "r²SCAN single point with band energies, 3 runs (48 atoms, 24 k-points): from 10 s (bands at 15 k-points) to 49 s (bands at 85 k-points) on 16 vCPUs (Intel Xeon), summing to 82 s.", "r²SCAN+SOC single point with band energies (48 atoms, 24 k-points, with a search for the band edges over many further k-points): 40 s on 16 vCPUs (Intel Xeon).", "Together these used 57 vCPU-minutes.", "Of these, the runs added for a study of the band edges with spin–orbit coupling (methods run: r²SCAN, r²SCAN+SOC) used 40 vCPU-minutes.", "A calculation may also rest on runs that weren't added for it."]}}